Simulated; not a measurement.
{"formula": "Ca6AsP2N", "space_group": "P2_1/c", "property": "band gap under pressure", "method": {"name": "r²SCAN, from cells of slightly less and more volume with the shape and atoms relaxed, at 0 K", "program": "dft", "known_error": "In our tests of r²SCAN on nine mostly stiff crystals without moments, the gap's dE/d ln V was on average 1.0 eV from the measured one and its dE/dP 7 meV per GPa, though a soft crystal's error per GPa can be many times that."}, "notes": ["The remaining notes are on the crystal's structure and ground state.", "The gap in r²SCAN is typically 20 to 30% too narrow, by our tests."], "structure": {"cell": {"a": 6.863, "b": 7.298, "c": 11.998, "beta": 124.81}, "sites": [["Ca", "4e", 0.1522, 0.1737, 0.4415], ["Ca", "4e", 0.2574, 0.7115, 0.4283], ["Ca", "4e", 0.3974, 0.063, 0.27], ["As", "2a", 0, 0, 0], ["P", "4e", 0.2251, 0.0701, 0.7463], ["N", "2d", 0.5, 0, 0.5]], "relaxed_in": "r²SCAN", "starting_structure": "a calculated one from the Alexandria database"}, "values": {"gap_slope_with_pressure_meV_per_GPa": 27.2, "gap_slope_with_log_volume_eV": -1.41, "least_direct_gap_slope_with_log_volume_eV": -1.41, "hydrostatic_bulk_modulus_GPa": 51.7}, "ground_state": {"method": "r²SCAN", "program": "dft", "energy_above_hull_meV_per_atom": 94, "band_gap_eV": 1.61, "magnetic_order": "none"}, "notes_on_the_results": {"notes": ["With 2% less and more volume (steps of 0.02 in ln V), and the shape and atoms relaxed, the pressure changes by +1.08 and −0.99 GPa, which is a bulk modulus of 51.7 GPa. Each 1% of volume changes a by 0.33%, b by 0.23% and c by 0.44%, and the angles too.", "The r²SCAN gap changes by +25 meV when squeezed and by −32 meV when stretched, so dE/d ln V is −1.41 eV and dE/dP is 27.2 meV per GPa.", "The gap stays direct, so the least direct gap has nearly the same slope."]}, "run_times": {"this_property": ["r²SCAN relaxation in a fixed cell, 9 runs (20 atoms, 90 k-points): from 11 s (1 step) to 59 s (3 steps) on 16 vCPUs, summing to 4.5 min.", "r²SCAN single point with band energies, 3 runs (20 atoms, 24 k-points, bands at 38 k-points): 9 to 33 s each on 16 vCPUs, summing to 60 s.", "Together these used 88 vCPU-minutes."]}}